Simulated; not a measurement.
{"formula": "MgZr2C", "space_group": "P6_3/mmc", "property": "surface energy and work function", "of": {"face": "(1 0 -1 1)", "terminations": ["Zr, with C at 1.17 Å beneath it as cut", "Mg, with Zr at 0.46 Å and C at 1.18 Å beneath it as cut"]}, "method": {"name": "r²SCAN on a slab", "program": "dft", "known_error": "In our r²SCAN tests on four faces of Fe and Ni, work functions were 0.25 to 1.0 eV too low, and Fe's mean surface energy matched measurement; other magnets' are untested."}, "notes": ["The slab was started in the crystal's magnetic order, and no other was tried at the face.", "The surface stress is rough: in our test on one face of a metal, it went from 0.8 to 1.9 N/m with the mesh and the thickness.", "The cut isn't flat, but goes round some atoms.", "The cut breaks 22.2 Zr–Zr (3.15 to 3.33 Å), 9.3 Mg–Zr (3.35 Å), 7.4 Mg–Mg (3.33 Å) and 7.4 Zr–C (2.29 Å) bonds per nm², for the two new faces together.", "The slab's two sides differ, so its energy and stress are their means, and any pair of numbers is in the order of the terminations.", "The slab is bare and stoichiometric. A learned potential (PET-OMat) chose its cut and starting positions, from which r²SCAN relaxed it, with its middle held. A reconstruction may have been missed, and no other thickness was tried."], "caution": "The crystal's structure or ground state is in some doubt; see the notes after the results.", "structure": {"cell": {"a": 3.331, "c": 15.937}, "sites": [["Mg", "2c", "1/3", "2/3", 0.25], ["Zr", "4f", "1/3", "2/3", 0.5782], ["C", "2a", 0, 0, 0]], "relaxed_in": "r²SCAN", "starting_structure": "a calculated one, made by putting other elements into a structure from the Materials Project or the Crystallography Open Database and relaxing it with the learned potential PET-OMat", "slab": {"atoms": 32, "thickness_A": 11.4, "surface_cell": {"a": 3.33, "b": 16.28, "gamma": 84.1}}}, "values": {"mean_surface_energy_J_per_m2": 1.65, "work_function_eV": [3.49, 3.66], "mean_tensile_surface_stress_averaged_over_directions_N_per_m": 1.3, "outer_atoms_move_out_from_slab_middle_A": [{"Zr": -0.22}, {"Mg": -0.47}]}, "ground_state": {"method": "r²SCAN", "program": "dft", "energy_above_hull_meV_per_atom": 29, "magnetic_order": "ferromagnetic", "kind_of_order_is_decided_in_this_method": false}, "notes_on_the_results": {"notes": ["The remaining notes are on the crystal's structure and ground state.", "The crystal lies 29 meV per atom above another structure of this formula, one from Alexandria in space group R-3m.", "The magnetic order is undecided, since a rougher run with opposed spins, which are slight within the atomic spheres, ended near or below parallel spins and wasn't followed up. DFT often gives a metal weak moments that the real one lacks, so this one's may not be real."]}, "run_times": {"this_property": ["The learned potential PET-OMat, first guess at the structure, which DFT may not use (8 atoms): 11 s on 4 vCPUs (AMD EPYC).", "The learned potential PET-OMat, screening and relaxations of candidate slabs, 3 runs (at most 96 atoms): from 42 s (1 face) to 2.0 min (14 faces) on 16 vCPUs, summing to 3.5 min.", "r²SCAN relaxation in a fixed cell, 3 runs (spin-polarised, cell with vacuum): from 16 s (8 atoms, 121 k-points, 4 steps) to 5.4 min (32 atoms, 33 k-points, 5 steps) on 16 vCPUs (Intel Xeon), summing to 8.4 min.", "r²SCAN single point (8 atoms, 289 k-points, spin-polarised, cell with vacuum): 65 s on 4 vCPUs (Intel Xeon).", "r²SCAN single point, 5 runs (spin-polarised): from 19 s (8 atoms, 1,445 k-points) to 4.3 min (32 atoms, 68 k-points, cell with vacuum) on 16 vCPUs, summing to 13 min.", "Together these used 6.8 vCPU-hours.", "These runs were for 3 cuts of its faces together."]}}